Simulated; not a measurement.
{"formula": "CaNiPd3O8", "space_group": "R-3m", "property": "band gap and magnetic moments under pressure", "method": {"name": "r²SCAN+U (U = 2.4 eV on Ni), from cells of slightly less and more volume with the shape and atoms relaxed, at 0 K", "program": "dft", "known_error": "In our tests of r²SCAN on nine mostly stiff crystals without moments, the gap's dE/d ln V was on average 1.0 eV from the measured one and its dE/dP 7 meV per GPa, though a soft crystal's error per GPa can be many times that, and those tests say nothing of a magnet's slopes."}, "notes": ["The remaining notes are on the crystal's structure and ground state.", "In our tests on oxides of divalent Mn or Ni, the gap in r²SCAN with a U was mostly too narrow, by up to 1.8 eV.", "r²SCAN+U can choose the wrong magnetic order, or give one to a crystal that really has none."], "values": {"gap_slope_with_pressure_meV_per_GPa": -14.0, "gap_slope_with_log_volume_eV": 1.07, "least_direct_gap_slope_with_log_volume_eV": 1.08, "log_moment_slope_with_log_volume": -0.06, "hydrostatic_bulk_modulus_GPa": 76.3}, "structure": {"cell": {"a": 6.049, "c": 16.507}, "sites": [["Ca", "3a", 0, 0, 0], ["Ni", "3b", 0, 0, 0.5], ["Pd", "9d", 0.5, 0, 0.5], ["O", "6c", 0, 0, 0.227], ["O", "18h", 0.1605, 0.8395, 0.1032]], "relaxed_in": "r²SCAN+U (U = 2.4 eV on Ni)", "starting_structure": "a calculated one, made by putting other elements into a structure from the Materials Project or the Crystallography Open Database and relaxing it with the learned potential PET-OMat"}, "ground_state": {"method": "r²SCAN+U", "program": "dft", "energy_above_hull_meV_per_atom": 1, "band_gap_eV": 1.69, "magnetic_order": "antiferromagnetic"}, "notes_on_the_results": {"notes": ["With 2% less and more volume (steps of 0.02 in ln V), and the shape and atoms relaxed, in the same magnetic order, the pressure changes by +1.59 and −1.46 GPa, which is a bulk modulus of 76.3 GPa. Each 1% of volume changes a by 0.16% and c by 0.68%.", "The r²SCAN+U gap changes by −24 meV when squeezed and by +19 meV when stretched, so dE/d ln V is 1.07 eV and dE/dP is −14.0 meV per GPa.", "The gap stays direct, so the least direct gap has nearly the same slope.", "The integral of the spin density's size, which is 0.16 μB per atom, changes by +0.12% when squeezed and by −0.11% when stretched, so d ln m/d ln V is −0.06."]}, "run_times": {"this_property": ["r²SCAN+U relaxation in a fixed cell, 7 runs (26 atoms, 108 k-points, spin-polarised): from 34 s (2 steps) to 78 s (4 steps) on 16 vCPUs (AMD EPYC), summing to 5.6 min.", "r²SCAN+U single point with band energies, 3 runs (26 atoms, 108 k-points, spin-polarised): from 31 s (bands at 43 k-points) to 47 s (bands at 44 k-points) on 16 vCPUs (AMD EPYC), summing to 2.0 min.", "Together these used 2.0 vCPU-hours."]}}